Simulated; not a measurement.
{"series": "XPS lines: the dangling bonds of one stack, in a stack of HfO₂/SiO₂ on Si₀.₅Ge₀.₅(001)", "what_changes": "its site. The atom with the hole differs too, as each member says", "about": "These values are gathered from the members' own records, and the series may have further members that aren't given here. A pair of members is compared in the methods that have both. The methods disagree on it if two put it in opposite orders, each by more than any stated margin, and it's otherwise too close to tell if one is within that margin. Signs are counted likewise. A percentage is null where the mean size is within the margin. Agreement between methods doesn't show that they're right.", "quantities": [{"quantity": "the change that the defect makes in an atom's O 1s binding energy, in eV, with the defect in charge 0", "methods_and_checks": ["XPS binding energies by ΔSCF in VASP 6.6.1, with plane waves to 420 eV and PAW potentials, in the screened hybrid HSE06, the meta-GGA r²SCAN and the GGA PBEsol, each self-consistent. A binding energy is the total energy with one core electron taken from one atom, less the ground state's, with the atoms held. The valence electrons relax about the hole. The hole is spherical and has no spin, and the other core electrons are frozen, so there are no multiplets, spin–orbit splittings, satellites or widths. The structures were relaxed beforehand in our DFT code's HSE06. The runs have the one k-point (¼, ¼, ¼). The electron leaves the cell, and the hole's periodic images are removed by this study's own solution of Komsa and Pasquarello's model, with the layers' calculated optical permittivities. That leaves a lone hole at its nearest interface, with the thick layer on each side going on for ever, and with any layer of under 8.5 Å between them as it is. No layer has free carriers. The defect has the lowest form that a search found near its site, from starts that were built by rule or proposed by learned potentials. It's named as it was built, and its bonds show what it became. Only a few of the added and near atoms have a hole. Most near ones were picked for a bond to an added atom or for the largest change of their potential in our DFT code, so they aren't typical. Each charge has the spin that a search for lower electronic states found in our DFT code, and keeps it with the hole. Of the charges that stayed at the defect, those given are up to three that HSE06 has lowest as the Fermi level crosses the gap of Si₀.₅Ge₀.₅, with the one at its top, and the neutral one of a bare O vacancy. None under −4 was tried, and those over +4 only for some impurities and added protons. The defect's own images are removed by that model too, with static permittivities, and its cell is lined up with the clean stack at the far atoms. Each binding energy is calculated as a difference from the same line in a gas, and put on an absolute scale by the measured O 1s at 539.9 eV in H₂O (as given in Huang, J. Chem. Theory Comput., 20, 7990, 2024). A shift uses no measured value. The valence edge of Si₀.₅Ge₀.₅ is its bulk's, at the layer's middle in the clean stack, in each functional's own bands, and a crystal's includes spin–orbit coupling. Its distance from this cell's last filled level is our DFT code's, with r²SCAN's for PBEsol. A measurement from the Fermi level is higher by that level's height over the edge. Against measurements, this study's HSE06 values (r²SCAN's at metals) were off on average by 0.32 eV (28.4%) in 55 shifts of atoms at interfaces or defects (with the right sign in 50 of the 51 of 0.3 eV or more), 0.33 eV (12.1%) in 16 shifts between layers (with the right sign in 16 of the 16 of 0.3 eV or more) and 0.42 eV (42% of a typical shift of 1 eV) in 38 lines counted from another element's or from a metal's Fermi level. Our marks are 25% with nine right signs in ten for each of the first two groups, and 0.5 eV for the third. By those, the first misses. Without GeO₂'s values, whose miss led us to change Ge's PAW file, the first group was 0.29 eV (26.6%) off, and the first misses. 49 more measured values have no calculated one. A measured peak's assignment to a bonding is itself often inferred, and some were measured on another shell, as Ga's and Ge's 3d. Of the shifts in the first two groups, O's 12 were 0.50 eV (32.1%) off. As a test of the frozen core, HSE06's shifts between gas molecules were set against all-electron ΔSCF in PySCF: O 1s was, on average over 15 shifts, 0.02 eV (1%) off. Each value is one atom's, in one small model, and atoms of one bonding differ by a few tenths of an eV in a glass. The core is frozen but for the hole."], "members": [{"member": "a dangling bond on Si, backed by one Ge, one O and one Si (built at H114), 0.4 Å into the Si₀.₅Ge₀.₅ from interface 4: O110, 1.6 Å from the defect's centre, with bonds to two Si", "HSE06": -0.12, "r²SCAN": -0.13}, {"member": "a dangling bond on Si, backed by two Si and one Ge (built at H104), 0.6 Å into the Si₀.₅Ge₀.₅ from interface 1: O103, 3.4 Å from the defect's centre, with bonds to two Si", "HSE06": -0.03, "r²SCAN": -0.05}], "agreement": {"margin": 0.1, "r²SCAN against HSE06": {"on_each_member's_sign": {"agree": 1, "disagree": 0, "too_close_to_tell": 1}, "on_each_pair's_order": {"agree": 0, "disagree": 0, "too_close_to_tell": 1}, "mean_difference": -0.015, "mean_absolute_difference_as_percent_of_the_mean_size": null, "mean_absolute_difference_in_changes_between_members_as_percent_of_their_mean_size": null}}}, {"quantity": "the change that the defect makes in an atom's O 1s binding energy, in eV, with the defect in charge −1", "methods_and_checks": ["XPS binding energies by ΔSCF in VASP 6.6.1, with plane waves to 420 eV and PAW potentials, in the screened hybrid HSE06, the meta-GGA r²SCAN and the GGA PBEsol, each self-consistent. A binding energy is the total energy with one core electron taken from one atom, less the ground state's, with the atoms held. The valence electrons relax about the hole. The hole is spherical and has no spin, and the other core electrons are frozen, so there are no multiplets, spin–orbit splittings, satellites or widths. The structures were relaxed beforehand in our DFT code's HSE06. The runs have the one k-point (¼, ¼, ¼). The electron leaves the cell, and the hole's periodic images are removed by this study's own solution of Komsa and Pasquarello's model, with the layers' calculated optical permittivities. That leaves a lone hole at its nearest interface, with the thick layer on each side going on for ever, and with any layer of under 8.5 Å between them as it is. No layer has free carriers. The defect has the lowest form that a search found near its site, from starts that were built by rule or proposed by learned potentials. It's named as it was built, and its bonds show what it became. Only a few of the added and near atoms have a hole. Most near ones were picked for a bond to an added atom or for the largest change of their potential in our DFT code, so they aren't typical. Each charge has the spin that a search for lower electronic states found in our DFT code, and keeps it with the hole. Of the charges that stayed at the defect, those given are up to three that HSE06 has lowest as the Fermi level crosses the gap of Si₀.₅Ge₀.₅, with the one at its top, and the neutral one of a bare O vacancy. None under −4 was tried, and those over +4 only for some impurities and added protons. The defect's own images are removed by that model too, with static permittivities, and its cell is lined up with the clean stack at the far atoms. Each binding energy is calculated as a difference from the same line in a gas, and put on an absolute scale by the measured O 1s at 539.9 eV in H₂O (as given in Huang, J. Chem. Theory Comput., 20, 7990, 2024). A shift uses no measured value. The valence edge of Si₀.₅Ge₀.₅ is its bulk's, at the layer's middle in the clean stack, in each functional's own bands, and a crystal's includes spin–orbit coupling. Its distance from this cell's last filled level is our DFT code's, with r²SCAN's for PBEsol. A measurement from the Fermi level is higher by that level's height over the edge. Against measurements, this study's HSE06 values (r²SCAN's at metals) were off on average by 0.32 eV (28.4%) in 55 shifts of atoms at interfaces or defects (with the right sign in 50 of the 51 of 0.3 eV or more), 0.33 eV (12.1%) in 16 shifts between layers (with the right sign in 16 of the 16 of 0.3 eV or more) and 0.42 eV (42% of a typical shift of 1 eV) in 38 lines counted from another element's or from a metal's Fermi level. Our marks are 25% with nine right signs in ten for each of the first two groups, and 0.5 eV for the third. By those, the first misses. Without GeO₂'s values, whose miss led us to change Ge's PAW file, the first group was 0.29 eV (26.6%) off, and the first misses. 49 more measured values have no calculated one. A measured peak's assignment to a bonding is itself often inferred, and some were measured on another shell, as Ga's and Ge's 3d. Of the shifts in the first two groups, O's 12 were 0.50 eV (32.1%) off. As a test of the frozen core, HSE06's shifts between gas molecules were set against all-electron ΔSCF in PySCF: O 1s was, on average over 15 shifts, 0.02 eV (1%) off. Each value is one atom's, in one small model, and atoms of one bonding differ by a few tenths of an eV in a glass. The core is frozen but for the hole."], "members": [{"member": "a dangling bond on Si, backed by one Ge, one O and one Si (built at H114), at interface 4: O110, 1.7 Å from the defect's centre, with bonds to two Si", "HSE06": -1.03, "r²SCAN": -0.97, "PBEsol": -0.86}, {"member": "a dangling bond on Si, backed by two Si and one Ge (built at H104), 0.2 Å into the Si₀.₅Ge₀.₅ from interface 1: O103, 3.4 Å from the defect's centre, with bonds to two Si", "HSE06": -0.52, "r²SCAN": -0.49, "PBEsol": -0.41}], "agreement": {"margin": 0.1, "all methods": {"on_each_member's_sign": {"agree": 2, "disagree": 0}, "on_each_pair's_order": {"agree": 1, "disagree": 0}}, "r²SCAN against HSE06": {"on_each_member's_sign": {"agree": 2, "disagree": 0}, "on_each_pair's_order": {"agree": 1, "disagree": 0}, "mean_difference": 0.045, "mean_absolute_difference_as_percent_of_the_mean_size": 5.8, "mean_absolute_difference_in_changes_between_members_as_percent_of_their_mean_size": 5.9}, "PBEsol against HSE06": {"on_each_member's_sign": {"agree": 2, "disagree": 0}, "on_each_pair's_order": {"agree": 1, "disagree": 0}, "mean_difference": 0.14, "mean_absolute_difference_as_percent_of_the_mean_size": 18.1, "mean_absolute_difference_in_changes_between_members_as_percent_of_their_mean_size": 11.8}}}, {"quantity": "the change that the defect makes in an atom's Si 2p binding energy, in eV, with the defect in charge −1", "methods_and_checks": ["XPS binding energies by ΔSCF in VASP 6.6.1, with plane waves to 420 eV and PAW potentials, in the screened hybrid HSE06, the meta-GGA r²SCAN and the GGA PBEsol, each self-consistent. A binding energy is the total energy with one core electron taken from one atom, less the ground state's, with the atoms held. The valence electrons relax about the hole. The hole is spherical and has no spin, and the other core electrons are frozen, so there are no multiplets, spin–orbit splittings, satellites or widths. The structures were relaxed beforehand in our DFT code's HSE06. The runs have the one k-point (¼, ¼, ¼). The electron leaves the cell, and the hole's periodic images are removed by this study's own solution of Komsa and Pasquarello's model, with the layers' calculated optical permittivities. That leaves a lone hole at its nearest interface, with the thick layer on each side going on for ever, and with any layer of under 8.5 Å between them as it is. No layer has free carriers. The defect has the lowest form that a search found near its site, from starts that were built by rule or proposed by learned potentials. It's named as it was built, and its bonds show what it became. Only a few of the added and near atoms have a hole. Most near ones were picked for a bond to an added atom or for the largest change of their potential in our DFT code, so they aren't typical. Each charge has the spin that a search for lower electronic states found in our DFT code, and keeps it with the hole. Of the charges that stayed at the defect, those given are up to three that HSE06 has lowest as the Fermi level crosses the gap of Si₀.₅Ge₀.₅, with the one at its top, and the neutral one of a bare O vacancy. None under −4 was tried, and those over +4 only for some impurities and added protons. The defect's own images are removed by that model too, with static permittivities, and its cell is lined up with the clean stack at the far atoms. Each binding energy is calculated as a difference from the same line in a gas, and put on an absolute scale by the measured Si 2p at 107.3 eV in SiH₄ (as given in Ozaki, arXiv:1607.05544, 2016). A shift uses no measured value. The valence edge of Si₀.₅Ge₀.₅ is its bulk's, at the layer's middle in the clean stack, in each functional's own bands, and a crystal's includes spin–orbit coupling. Its distance from this cell's last filled level is our DFT code's, with r²SCAN's for PBEsol. A measurement from the Fermi level is higher by that level's height over the edge. Against measurements, this study's HSE06 values (r²SCAN's at metals) were off on average by 0.32 eV (28.4%) in 55 shifts of atoms at interfaces or defects (with the right sign in 50 of the 51 of 0.3 eV or more), 0.33 eV (12.1%) in 16 shifts between layers (with the right sign in 16 of the 16 of 0.3 eV or more) and 0.42 eV (42% of a typical shift of 1 eV) in 38 lines counted from another element's or from a metal's Fermi level. Our marks are 25% with nine right signs in ten for each of the first two groups, and 0.5 eV for the third. By those, the first misses. Without GeO₂'s values, whose miss led us to change Ge's PAW file, the first group was 0.29 eV (26.6%) off, and the first misses. 49 more measured values have no calculated one. A measured peak's assignment to a bonding is itself often inferred, and some were measured on another shell, as Ga's and Ge's 3d. Of the shifts in the first two groups, Si's 36 were 0.20 eV (10.8%) off. As a test of the frozen core, HSE06's shifts between gas molecules were set against all-electron ΔSCF in PySCF: Si 2p was, on average over 5 shifts, 0.26 eV (12%) too large. Each value is one atom's, in one small model, and atoms of one bonding differ by a few tenths of an eV in a glass. The core is frozen but for the hole."], "members": [{"member": "a dangling bond on Si, backed by one Ge, one O and one Si (built at H114), at interface 4: Si4, 0.0 Å from the defect's centre, with bonds to one Ge, one O and one Si", "HSE06": -1.5, "r²SCAN": -1.48, "PBEsol": -1.26}, {"member": "a dangling bond on Si, backed by two Si and one Ge (built at H104), 0.2 Å into the Si₀.₅Ge₀.₅ from interface 1: Si93, 0.0 Å from the defect's centre, with bonds to two Si and one Ge", "HSE06": -1.37, "r²SCAN": -1.35, "PBEsol": -1.13}], "agreement": {"margin": 0.1, "all methods": {"on_each_member's_sign": {"agree": 2, "disagree": 0}, "on_each_pair's_order": {"agree": 1, "disagree": 0}}, "r²SCAN against HSE06": {"on_each_member's_sign": {"agree": 2, "disagree": 0}, "on_each_pair's_order": {"agree": 1, "disagree": 0}, "mean_difference": 0.02, "mean_absolute_difference_as_percent_of_the_mean_size": 1.4, "mean_absolute_difference_in_changes_between_members_as_percent_of_their_mean_size": 0.0}, "PBEsol against HSE06": {"on_each_member's_sign": {"agree": 2, "disagree": 0}, "on_each_pair's_order": {"agree": 1, "disagree": 0}, "mean_difference": 0.24, "mean_absolute_difference_as_percent_of_the_mean_size": 16.7, "mean_absolute_difference_in_changes_between_members_as_percent_of_their_mean_size": 0.0}}}]}